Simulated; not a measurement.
{"formula": "MgPt3O6", "space_group": "Cmmm", "property": "effective masses", "method": {"name": "r²SCAN without spin–orbit coupling or phonons, as the bare bands' conductivity masses, averaged over each edge's carriers at 300 K", "program": "The DFT code and BoltzTraP2 26.3.1"}, "notes": ["A carrier's mass is the harmonic mean over directions.", "The distance to the next band is the least at one k-point, among the states within 0.1 eV of the edge.", "Spin–orbit coupling on its heavy atoms can change the masses markedly.", "Coordinates of k are in the reciprocal axes of the conventional cell."], "caution": "Some of these results are doubtful; see the notes after them.", "values": {"electron_mass_mₑ": 2.2, "electron_masses_by_direction_mₑ": {"along c": 1.2, "along a": 3.2, "along b": 4.0}, "electron_density_of_states_mass_mₑ": 3.9, "effective_density_of_conduction_states_at_300_K_per_cm3": 2e+20, "conduction_bottom_at": "near k = (0, 0.56, 0.5)", "distance_to_the_next_conduction_band_eV": 0.04, "hole_mass_mₑ": 0.8, "hole_masses_by_direction_mₑ": {"along c": 0.27, "along b": 30, "along a": 43}, "hole_density_of_states_mass_mₑ": 4.4, "effective_density_of_valence_states_at_300_K_per_cm3": 2.3e+20, "valence_top_at": "zone-boundary point k = (0, 1, 0.5)", "distance_to_the_next_valence_band_eV": 1.2}, "structure": {"cell": {"a": 7.094, "b": 9.909, "c": 3.187}, "sites": [["Mg", "2a", 0, 0, 0], ["Pt", "2b", 0.5, 0, 0], ["Pt", "4f", 0.25, 0.25, 0.5], ["O", "4j", 0, 0.1482, 0.5], ["O", "8p", 0.2129, 0.3727, 0]], "relaxed_in": "r²SCAN", "starting_structure": "a calculated one from the Materials Project"}, "ground_state": {"method": "r²SCAN", "program": "dft", "energy_above_hull_meV_per_atom": 0, "magnetic_order": "none"}, "notes_on_the_results": {"notes": ["HSE06 puts the conduction bottom near k = (0.15, 1, 0.38), so the electrons' masses may differ from these.", "The gap of these bands, 0.54 eV, is well under HSE06's with spin–orbit coupling, 1.23, so a light band's mass is probably too light.", "The remaining notes are on the crystal's structure and ground state.", "In our tests on compounds of Rh, Ir, Pd, Pt or Au with oxygen or a halogen, so narrow a gap in r²SCAN was typically 45 to 65% narrower than HSE06's, which may itself be too wide."], "on_the_method": {"known_error": "These bands' gap is far from HSE06's, which our tests don't cover, and a light band's mass can then be off by a factor of two or more."}}, "run_times": {"this_property": ["r²SCAN single point with band energies, 3 runs (10 atoms, 240 k-points): from 5 s (bands at 1 k-point) to 27 s (bands at 80 k-points) on 4 vCPUs, summing to 55 s.", "r²SCAN single point with band energies, 4 runs (10 atoms, 240 k-points): from 6 s (bands at 265 k-points) to 11 s (bands at 320 k-points) on 16 vCPUs (AMD EPYC), summing to 31 s.", "BoltzTraP2, band interpolation and Boltzmann transport (10 atoms, 3 bands, 685 irreducible k-points): 43 s on 4 vCPUs (AMD EPYC).", "Together these used 15 vCPU-minutes."]}}